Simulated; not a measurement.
{"formula": "AcUZrO6", "space_group": "P-31c", "property": "band gap", "method": {"name": "HSE06, without phonons or spin–orbit coupling", "program": "dft", "known_error": "We have no test on such magnets, and in our tests on four magnetic dioxides of actinides HSE06 missed the measured gap by 0.3 eV on average."}, "notes": ["HSE06's band edges were sought on its k-mesh, at points where the ground state's bands lie at or near their edges, and where its own levels pointed to a narrower gap. So a place that symmetry doesn't fix is usually taken from those bands, and is only rough.", "Spin–orbit coupling, which is left out, splits a partly filled f shell, and may change this gap markedly.", "Coordinates of k are in the reciprocal axes of the conventional cell.", "The remaining notes are on the crystal's structure and ground state.", "The ground state's moments on uranium are the spins alone, without the orbital moments that spin–orbit coupling brings. The real moments on uranium, and their order, may be quite different, or they may vanish.", "r²SCAN+U can choose the wrong magnetic order, or give one to a crystal that really has none."], "caution": "The crystal's structure or ground state is in some doubt; see the notes after the results.", "structure": {"cell": {"a": 5.715, "c": 10.375}, "sites": [["Ac", "2b", 0, 0, 0], ["U", "2c", "1/3", "2/3", 0.25], ["Zr", "2d", "2/3", "1/3", 0.25], ["O", "12i", 0.0059, 0.3686, 0.6429]], "relaxed_in": "r²SCAN+U (U = 1 eV on uranium)", "starting_structure": "a calculated one from the Alexandria database"}, "values": {"band_gap_eV": 3.81, "gap_type": "direct", "valence_top_at": "near k = (0.25, 0, 0)", "conduction_bottom_at": "near k = (0.25, 0, 0)", "least_direct_gap_eV": 3.81, "band_gap_with_spin_orbit_eV": null, "sizes_of_the_largest_moments_within_atomic_spheres_μB": {"U": 0.88}}, "ground_state": {"method": "r²SCAN+U", "program": "dft", "energy_above_hull_meV_per_atom": 64, "band_gap_eV": 2.54, "band_gap_with_spin_orbit_eV": 2.3, "magnetic_order": "ferromagnetic", "kind_of_order_is_decided_in_this_method": false}, "notes_on_the_results": {"notes": ["Both edges belong to the majority spin.", "The valence bands are as high at Γ, to within 0.01 eV.", "HSE06 with spin–orbit coupling isn't set up here for magnets. The change that the coupling makes in r²SCAN+U would leave a gap of 3.56 eV, but what it does to this partly filled shell there needn't hold in HSE06.", "The remaining notes are on the crystal's structure and ground state.", "The magnetic order is undecided, since the lowest states are too close to rank with confidence."]}, "run_times": {"this_property": ["HSE06 single point with band energies, 2 runs (18 atoms, 32 k-points, bands at 1 k-point, spin-polarised): 91 s to 1.7 min each on 32 vCPUs.", "PBEsol+U single point, 2 runs (18 atoms, 12 k-points, spin-polarised): 22 to 27 s each on 4 vCPUs (Intel Xeon).", "PBEsol+U search for the lowest filling of the orbitals (18 atoms, 12 k-points, spin-polarised, light settings): 54 s on 4 vCPUs (Intel Xeon).", "Together these used 1.8 vCPU-hours."]}}